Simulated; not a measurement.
{"material": "amorphous Ge₂₅Se₇₅", "family": "infrared chalcogenide glasses", "design": {"base": "Se", "second": "Ge", "second_percent": 25, "third": null, "third_percent": 0, "fourth": null, "fourth_percent": 0}, "nominal_atomic_percent": {"Ge": 25.0, "Se": 75.0}, "method": "One cell of this glass, which learned potentials quenched from the melt and DFT then relaxed. One cell's values scatter about the glass's. The melts were cooled under a load, which was chosen to bring six trial glasses near their measured densities. So fast a quench leaves more disorder than a real glass has, and the composition may really crystallise or unmix. VASP then calculated the cells in r²SCAN+rVV10 at one k-point, without spin. A cell counts as relaxed if no force is over 0.15 eV/Å. A learned potential proposes how the ions follow a strain or a field, and directions in which it slides are pinned. That can leave one cell's modulus a fifth too high. The moduli are Voigt's averages, an upper bound. Neighbours are counted within 0.4 Å of the sum of their covalent radii but not across four-membered rings, and their means are over the atoms. The mean bond length averages each kind of bond's median. The formation energy is from the elements' crystals and molecules, whose runs had their own cutoff and k-meshes, with no correction. The electrons' responses are plain r²SCAN's. The spectrum is of independent electrons on a finer mesh, with the empty bands raised by HSE06's shift. Tauc's line is fitted where α is 100,000 to 400,000 per cm. The index is at 1550 nm, from that spectrum alone. The index leaves out the defects' absorption, below the Tauc gap or under 0.25 eV in r²SCAN. A nearly gapless cell's index can be a fifth from the others'.", "check_against_measurements": {"summary": "Against measurements on chalcogenide films and glasses, this method's mean error, and its root-mean-square error in a change, were: density 3% low and 4% (32 cases, and 1 with no value); Young's modulus 14% low and 20% (32 cases); index 7% high and 11% (18 cases); dielectric constant κ 4% high and 24% (8 cases, and 2 with no value); Tauc gap 22% low and 29% (27 cases). Over amorphous materials of all sorts, they were 1% high and 2% for 50 bond lengths, and 1% high and 13% for 53 coordination numbers. Between like materials the Tauc gap did no better than predicting no change. There were too few cases to judge dielectric constant κ. No formation energy or thermal conductivity was compared.", "properties": {"density": {"bar": "met", "least_change_taken_as_resolved": "10%"}, "Young's modulus": {"bar": "missed, with an error in a change of 20%, against a bar of 13% and 44% for predicting no change", "least_change_taken_as_resolved": "22%"}, "refractive index": {"bar": "missed, with an error in a change of 11%, against a bar of 3.5% and 22% for predicting no change", "least_change_taken_as_resolved": "13%"}, "mean bond length": {"bar": "missed, with an error in a change of 2.7% among films, against a bar of 2% and 22% for predicting no change", "least_change_taken_as_resolved": "4%"}, "mean coordination number": {"bar": "missed, with an error in a change of 13% (15% among films), against a bar of 10% and 69% for predicting no change", "least_change_taken_as_resolved": "17%"}}, "failed": {"Tauc gap, between like materials": "an error in a change of 29%, against a bar of 9% and 24% for predicting no change"}}, "atoms_in_the_cell": {"Ge": 25, "Se": 75}, "density_g_per_cm3": 4.144, "youngs_modulus_gpa": 14.707, "mean_coordination": 2.5, "mean_bond_length_angstrom": 2.377, "formation_energy_ev_per_atom": -0.135, "static_dielectric_constant": 7.821, "refractive_index": 2.457, "tauc_gap_ev": 1.636, "bulk_modulus_gpa": 10.784, "shear_modulus_gpa": 5.778, "electronic_dielectric_constant": 5.942, "hse06_gap_between_levels_at_gamma_ev": 1.93, "failures": [], "structure_from_the_learned_potential": {"cubic_cell_side_angstrom": 14.533, "positions_angstrom": {"Ge": [[5.137, 12.52, 6.0], [9.408, 4.241, 9.49], [11.355, 2.921, 6.769], [7.628, 0.026, 0.491], [8.017, 5.43, 12.754], [11.697, 10.833, 4.172], [5.962, 12.839, 9.34], [12.806, 3.287, 4.172], [5.593, 3.065, 14.432], [13.706, 0.256, 11.066], [4.299, 5.827, 8.462], [4.83, 7.004, 11.891], [12.105, 3.373, 0.879], [11.214, 1.217, 9.651], [3.718, 6.393, 1.101], [8.913, 8.432, 4.558], [5.694, 10.45, 12.177], [14.519, 12.425, 5.645], [1.256, 12.57, 12.524], [2.929, 5.014, 5.519], [5.369, 3.556, 3.556], [2.612, 9.343, 13.65], [11.538, 7.197, 13.283], [7.862, 6.165, 7.01], [9.49, 11.765, 1.016]], "Se": [[6.464, 6.992, 13.598], [11.511, 7.44, 10.923], [10.182, 1.044, 7.549], [7.418, 9.419, 3.026], [5.841, 7.35, 7.49], [13.642, 0.458, 13.432], [8.387, 14.042, 12.857], [12.495, 13.495, 6.241], [3.477, 3.725, 13.566], [6.609, 4.235, 1.64], [9.691, 7.574, 7.732], [9.406, 9.404, 0.698], [13.367, 2.23, 9.825], [3.842, 3.801, 7.32], [1.245, 13.813, 10.513], [1.113, 14.338, 4.711], [2.319, 4.361, 0.961], [11.189, 8.533, 3.936], [13.67, 2.593, 6.26], [5.38, 0.763, 0.388], [3.763, 14.331, 6.814], [10.317, 12.981, 13.662], [14.088, 10.762, 4.004], [9.764, 5.944, 14.327], [8.342, 12.876, 9.448], [13.316, 1.908, 2.318], [4.865, 5.019, 10.604], [9.211, 1.219, 1.805], [11.573, 5.402, 2.077], [1.307, 11.399, 7.34], [7.731, 3.942, 7.828], [0.954, 9.109, 0.786], [3.477, 2.097, 3.602], [6.911, 2.472, 5.026], [11.066, 11.613, 6.341], [13.099, 10.325, 9.626], [2.259, 8.003, 2.399], [8.318, 6.136, 4.676], [8.684, 6.211, 10.633], [6.852, 0.339, 3.894], [2.499, 13.274, 3.165], [11.711, 13.611, 10.471], [13.677, 6.204, 13.808], [2.221, 6.994, 8.522], [10.212, 2.331, 14.487], [14.26, 9.704, 7.675], [1.72, 3.594, 4.061], [8.597, 9.401, 6.726], [1.771, 10.409, 11.728], [4.999, 12.626, 11.498], [13.141, 3.982, 13.322], [4.279, 11.089, 4.229], [0.998, 12.81, 1.393], [4.733, 10.157, 14.358], [7.277, 12.45, 1.541], [11.186, 12.462, 2.513], [4.691, 5.759, 4.123], [11.424, 4.745, 8.346], [10.479, 3.274, 4.638], [8.508, 10.59, 10.008], [13.406, 5.495, 3.564], [11.667, 9.272, 14.477], [7.155, 3.199, 12.65], [5.311, 0.431, 8.484], [2.526, 13.562, 14.244], [13.587, 12.642, 13.488], [5.565, 9.175, 4.541], [4.898, 8.921, 10.529], [8.079, 10.279, 12.28], [1.82, 7.014, 6.189], [13.616, 8.573, 11.085], [7.357, 13.335, 5.56], [2.725, 7.03, 13.055], [5.312, 11.089, 7.883], [9.635, 2.409, 10.966]]}}, "structure_relaxed_by_dft": {"cubic_cell_side_angstrom": 14.582, "positions_angstrom": {"Ge": [[5.178, 12.612, 5.964], [9.485, 4.319, 9.538], [11.475, 2.968, 6.883], [7.697, 0.048, 0.556], [8.043, 5.462, 12.768], [11.639, 10.736, 4.183], [5.993, 12.889, 9.278], [12.866, 3.29, 4.24], [5.631, 3.13, 14.501], [13.807, 0.322, 11.283], [4.336, 5.843, 8.468], [4.885, 7.041, 11.861], [12.142, 3.393, 0.911], [11.322, 1.289, 9.818], [3.672, 6.482, 1.016], [8.762, 8.393, 4.505], [5.755, 10.479, 12.133], [14.548, 12.219, 5.631], [1.261, 12.546, 12.613], [2.907, 5.089, 5.538], [5.342, 3.685, 3.526], [2.645, 9.378, 13.501], [11.518, 7.246, 13.392], [7.892, 6.133, 7.01], [9.476, 11.775, 1.081]], "Se": [[6.517, 7.063, 13.58], [11.49, 7.604, 11.044], [10.366, 1.054, 7.68], [7.172, 9.244, 2.954], [5.876, 7.336, 7.469], [13.815, 0.373, 13.673], [8.47, 14.094, 12.976], [12.561, 13.261, 6.428], [3.518, 3.758, 13.589], [6.613, 4.385, 1.627], [9.656, 7.64, 7.698], [9.341, 9.419, 0.702], [13.47, 2.306, 10.027], [3.807, 3.834, 7.319], [1.271, 13.906, 10.665], [0.695, 14.236, 4.515], [2.247, 4.448, 0.856], [11.04, 8.46, 3.894], [13.78, 2.651, 6.338], [5.445, 0.816, 0.425], [3.739, 14.345, 6.781], [10.365, 12.995, 13.807], [14.019, 10.479, 4.11], [9.787, 5.893, 14.36], [8.379, 12.979, 9.423], [13.373, 1.941, 2.351], [4.846, 5.02, 10.625], [9.238, 1.293, 1.874], [11.553, 5.387, 2.147], [1.368, 11.219, 7.31], [7.846, 3.911, 7.854], [0.927, 9.246, 0.55], [3.444, 2.222, 3.509], [6.854, 2.547, 4.992], [11.0, 11.48, 6.367], [13.133, 10.501, 9.734], [2.221, 8.217, 2.23], [8.332, 6.053, 4.668], [8.677, 6.276, 10.643], [6.796, 0.418, 3.852], [2.615, 13.661, 3.284], [11.787, 13.749, 10.714], [13.669, 6.265, 13.939], [2.276, 7.051, 8.532], [10.28, 2.304, 14.553], [14.232, 9.692, 7.806], [1.709, 3.735, 3.99], [8.451, 9.385, 6.669], [1.826, 10.481, 11.588], [5.044, 12.652, 11.446], [13.158, 4.05, 13.406], [4.254, 11.286, 4.182], [1.974, 12.171, 1.556], [4.794, 10.079, 14.296], [7.284, 12.51, 1.6], [11.232, 12.415, 2.535], [4.697, 5.862, 4.175], [11.525, 4.819, 8.428], [10.547, 3.251, 4.748], [8.554, 10.691, 9.988], [13.403, 5.512, 3.6], [11.638, 9.281, 0.1], [7.176, 3.231, 12.7], [5.266, 0.434, 8.442], [2.814, 13.33, 14.237], [13.676, 12.609, 13.598], [5.352, 9.228, 4.507], [4.994, 8.943, 10.468], [8.15, 10.371, 12.266], [1.898, 7.153, 6.205], [13.597, 8.784, 11.268], [7.367, 13.489, 5.532], [2.767, 7.048, 13.016], [5.413, 11.131, 7.81], [9.714, 2.529, 11.063]]}}, "run_times": ["melt and quench on a learned NEP in LAMMPS, and an anneal on PET-MAD-S 1.6, 6 runs (100 atoms): 773 to 812 s each on 4 vCPUs (AMD EPYC).", "r²SCAN+rVV10 relaxation in VASP, 6 runs (100 atoms): 304 to 6,963 s each on 16 vCPUs (AMD EPYC).", "r²SCAN response to a field in VASP, 4 runs (100 atoms): 1,113 to 3,417 s each on 16 vCPUs (AMD EPYC, Intel Xeon).", "r²SCAN+rVV10 force constants in VASP, 4 runs (100 atoms): 446 to 723 s each on 16 vCPUs (AMD EPYC, Intel Xeon).", "r²SCAN+rVV10 elastic constants in VASP, 6 runs (100 atoms): 644 to 1,140 s each on 16 vCPUs (AMD EPYC, Intel Xeon).", "HSE06 levels in VASP, 4 runs (100 atoms): 170 to 232 s each on 16 vCPUs (AMD EPYC).", "r²SCAN optical spectrum in VASP, 4 runs (100 atoms): 441 to 641 s each on 16 vCPUs (AMD EPYC)."]}